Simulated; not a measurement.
{"what": "Decomposition of Al(C2H5)2Br in the gas", "formula": "AlC4H10Br", "about": "The first step by which one uncharged molecule falls into two, in the gas, which competes with atomic layer deposition. Routes of several steps, chains of radicals, reactions between molecules and those on surfaces weren't searched, and any of them can be far faster. The molecule is a precursor, a co-reactant or a possible by-product of a cycle that deposits a conductor, and may never have been made. Formulas show which atoms are joined, and no multiple bonds.", "method": {"program": "The DFT code, in Gaussian basis sets, with all electrons and scalar relativity (X2C), but for the values that are marked as in plane waves.", "search": "The learned potential OrbMol-v2 searched each species' shapes, conformers and spins. It also ranked the breaking of every bond outside a ring, and the usual eliminations, in which an atom or group moves through a ring of up to six to another that then leaves. It sought the saddles of up to six with low products. DFT followed the loss of each ligand from a metal, and what the potential found likeliest of the rest. Retro-ene steps, those that break two bonds of a ring, and most within one alkyl group weren't searched.", "structures": "The lowest few forms of each low spin, and the saddles, were relaxed in PBE0-D3(BJ), which also gave the harmonic vibrations. That used x2c-TZVPPall on C and H, and the energies' basis on other atoms.", "energies": "Single points on those structures, each with a search for lower electronic states, in x2c-TZVPPall (quadruple zeta from K on) with added diffuse functions, and with no counterpoise correction. Open shells are unrestricted, and so is a singlet where that lowers it. Each species has the spin that is lowest in ωB97M-V, which is the main method, and a saddle has the molecule's. ωB97M(2) is a double hybrid, which can fail badly for a partly filled d shell.", "CCSD(T)": "On restricted Hartree–Fock orbitals, in x2c-TZVPPall, plus MP2's change on going to x2c-QZVPPall with added diffuse functions. Hf to Hg instead have cc-pwCVTZ-PP and cc-pwCVQZ-PP, with core potentials. The valence is correlated, with any shells just under it. It isn't extrapolated to a complete basis.", "plane_waves": "Four functionals that are used on metals' surfaces are shown for comparison, and enter no rate. They are PAW single points on the same structures and spins, with 10 Å or more between periodic images, and cutoffs centred on 510 or 570 eV. RPBE has no dispersion, and optB88-vdW is close kin to rev-vdW-DF2, so their agreement shows little.", "thermal_terms": "An ideal gas of rigid rotors with unscaled harmonic vibrations, in one conformer. The entropy of modes under about 100 cm⁻¹ is damped by Grimme's formula. All the methods share these terms, and the spin–orbit shift.", "charges_and_bond_orders": "Intrinsic charges come from the DFT code's own form of intrinsic atomic orbitals, and bond orders are Wiberg–Mayer indices in similar orbitals.", "rates": "A channel with a saddle has transition-state theory's rate, with no tunnelling. One without is a rough ceiling, as no path was calculated: the equilibrium constant, times the rate at which its products would rejoin at every collision of hard spheres 5 Å across. That ceiling and kT/h cap every channel. A barrier to rejoining, a change of spin or the need to line up can make the real rate lower by powers of ten. Each is then slowed to 100 Pa of N2 by Lindemann and Hinshelwood's formula, with strong collisions and harmonic states. They're forward rates alone, and an error of 10 kJ/mol changes one 8-fold at 300 °C. The shared entropies' error can be tenfold too, and isn't in the spread."}, "check_against_measurements": "A check on 9 measured activation energies (of β-hydride elimination from alkyls of B, Al and Ga, and of the decay of SiH4, Si2H6 and GeH4) missed its marks, as only 5 gave a saddle in PBE0. With ωB97M-V added for such saddles, 9 of the same cases give one, and ωB97M-V is off by a mean of 10 kJ/mol (6.3%), and most on Si2H6, whose saddle lies under its products. Its changes between like molecules are 83% off, and too few are clear for a verdict. On 36 measured main-group bond enthalpies (nearly all to H, halogens or alkyls, and none of them to Ga or In), ωB97M-V is off by a mean of 10 kJ/mol (3.1%), and passes the marks that were set beforehand. Against 5 measured rates of silanes' and aluminium alkyls' eliminations at high pressure, the rates were off by a mean factor of 18.1 in ωB97M-V, 19.8 in PBE0-D3(BJ) and 86.0 in r²SCAN-D4. As free-energy barriers, in ωB97M-V, 8 differences between them of over 0.2 eV (0.68 on average) were 29% off, and 100% had the right sign. So ωB97M-V missed our pass mark (tenfold, with differences under 50% off and 85% right in sign). No transition metal's rate was checked, nor the slowing at low pressure.", "searched": {"starts_of_the_molecule": 36, "channels_ranked_by_the_learned_potential": 12, "saddles_sought": 5, "saddles_that_it_found": 4}, "channels": [{"reaction": "Al(C2H5)2Br → AlH(C2H5)Br + C2H4", "how": "H moves from C to Al through a ring of 4 atoms, and the bond between that Al and C breaks", "products_less_the_molecule": {"enthalpy_at_298_K_kJ_per_mol": {"ωB97M-V": 125.8, "PBE0-D3(BJ)": 139.4, "r²SCAN-D4": 131.6, "ωB97M(2)": 125.4, "CCSD(T)": 120.3}, "agreement": "They agree on its sign, and span 19 kJ/mol, or 15% of ωB97M-V's.", "the_same_in_plane_waves": {"rev-vdW-DF2": 117.4, "r²SCAN+rVV10": 133.3, "optB88-vdW": 114.9, "RPBE": 101.9}, "PBE0-D3(BJ)_entropy_at_298_K_and_1_bar_J_per_mol_K": 152}, "saddle": {"notes": "It's the lowest of 24 tries with the learned potential, refined in PBE0-D3(BJ). Only the potential's own saddle, which lies close by, was followed downhill to both sides.", "over_the_molecule": {"enthalpy_at_298_K_kJ_per_mol": {"ωB97M-V": 138.7, "PBE0-D3(BJ)": 131.7, "r²SCAN-D4": 120.5, "ωB97M(2)": 143.5, "CCSD(T)": 141.1}, "agreement": "They agree on its sign, and span 23 kJ/mol, or 17% of ωB97M-V's.", "the_same_in_plane_waves": {"rev-vdW-DF2": 116.7, "r²SCAN+rVV10": 119.4, "optB88-vdW": 116.6, "RPBE": 124.2}, "PBE0-D3(BJ)_entropy_at_298_K_and_1_bar_J_per_mol_K": -12}, "in_PBE0-D3(BJ)": {"imaginary_wavenumber_cm⁻¹": 639, "breaking": [{"bond": "C–H", "length_Å": 1.749, "PBE0_order": 0.27}, {"bond": "Al–C", "length_Å": 2.124, "PBE0_order": 0.42}], "forming": [{"bond": "Al–H", "length_Å": 1.66, "PBE0_order": 0.53}], "atoms_Å": "Al 0.000 0.000 0.000; Br -1.256 -0.837 1.714; C -0.882 1.832 -0.612; H -0.881 1.841 -1.695; H -1.842 1.844 -0.111; C 0.255 2.246 0.078; H 1.133 2.589 -0.455; H 0.187 2.572 1.108; H 1.237 0.909 0.632; C 0.579 -1.032 -1.560; H -0.311 -1.419 -2.066; H 1.119 -1.910 -1.193; C 1.450 -0.240 -2.532; H 0.923 0.629 -2.936; H 1.762 -0.846 -3.387; H 2.358 0.129 -2.050"}}, "forward_rate_at_300_°C": {"log10_per_s_in_100_Pa_of_N2": {"ωB97M-V": 0.0, "PBE0-D3(BJ)": 0.6, "r²SCAN-D4": 1.6, "ωB97M(2)": -0.5, "CCSD(T)": -0.2}, "in_ωB97M-V": {"at_high_pressure": {"log10_per_s": 0.0, "Arrhenius_energy_kJ_per_mol": 146, "log10_of_the_prefactor_per_s": 13.3}, "log10_of_the_share_of_10_Pa_of_this_reactant_that_this_step_alone_would_split_at_equilibrium": -0.1}}}, {"reaction": "Al(C2H5)2Br → Al(C2H5)Br + C2H5", "how": "a ligand leaves the metal", "products_less_the_molecule": {"enthalpy_at_298_K_kJ_per_mol": {"ωB97M-V": 326.5, "PBE0-D3(BJ)": 301.5, "r²SCAN-D4": 288.0, "ωB97M(2)": 324.7, "CCSD(T)": 320.2}, "agreement": "They agree on its sign, and span 39 kJ/mol, or 12% of ωB97M-V's.", "the_same_in_plane_waves": {"rev-vdW-DF2": 294.9, "r²SCAN+rVV10": 288.8, "optB88-vdW": 293.8, "RPBE": 268.2}, "PBE0-D3(BJ)_entropy_at_298_K_and_1_bar_J_per_mol_K": 197}, "ceiling_on_the_forward_rate_at_300_°C": {"log10_per_s_in_100_Pa_of_N2": {"ωB97M-V": -9.4, "PBE0-D3(BJ)": -7.1, "r²SCAN-D4": -5.9, "ωB97M(2)": -9.3, "CCSD(T)": -8.9}, "in_ωB97M-V": {"at_high_pressure": {"log10_per_s": -9.4, "Arrhenius_energy_kJ_per_mol": 327, "log10_of_the_prefactor_per_s": 20.3}, "log10_of_the_share_of_10_Pa_of_this_reactant_that_this_step_alone_would_split_at_equilibrium": -7.6}}}, {"reaction": "Al(C2H5)2Br → Al(C2H5)(CH2)Br + CH3", "how": "a covalent bond breaks", "products_less_the_molecule": {"enthalpy_at_298_K_kJ_per_mol": {"ωB97M-V": 347.6, "PBE0-D3(BJ)": 340.6, "r²SCAN-D4": 312.5, "ωB97M(2)": 351.0, "CCSD(T)": 340.3}, "agreement": "They agree on its sign, and span 39 kJ/mol, or 11% of ωB97M-V's.", "the_same_in_plane_waves": {"rev-vdW-DF2": 342.9, "r²SCAN+rVV10": 314.1, "optB88-vdW": 333.7, "RPBE": 310.7}, "PBE0-D3(BJ)_entropy_at_298_K_and_1_bar_J_per_mol_K": 171}, "ceiling_on_the_forward_rate_at_300_°C": {"log10_per_s_in_100_Pa_of_N2": {"ωB97M-V": -12.4, "PBE0-D3(BJ)": -11.8, "r²SCAN-D4": -9.2, "ωB97M(2)": -12.7, "CCSD(T)": -11.7}, "in_ωB97M-V": {"at_high_pressure": {"log10_per_s": -12.4, "Arrhenius_energy_kJ_per_mol": 352, "log10_of_the_prefactor_per_s": 19.7}, "log10_of_the_share_of_10_Pa_of_this_reactant_that_this_step_alone_would_split_at_equilibrium": -9.2}}}, {"reaction": "Al(C2H5)2Br → Al(C2H5)2 + Br", "how": "a ligand leaves the metal", "products_less_the_molecule": {"enthalpy_at_298_K_kJ_per_mol": {"ωB97M-V": 445.5, "PBE0-D3(BJ)": 433.8, "r²SCAN-D4": 438.0, "ωB97M(2)": 448.1, "CCSD(T)": 445.4}, "agreement": "They agree on its sign, and span 14 kJ/mol, or 3% of ωB97M-V's.", "the_same_in_plane_waves": {"rev-vdW-DF2": 425.9, "r²SCAN+rVV10": 439.9, "optB88-vdW": 425.1, "RPBE": 401.5}, "spin–orbit_shift_within_those_kJ_per_mol (only degenerate radicals' and atoms' first-order lowering)": -15.4, "PBE0-D3(BJ)_entropy_at_298_K_and_1_bar_J_per_mol_K": 138}, "ceiling_on_the_forward_rate_at_300_°C": {"log10_per_s_in_100_Pa_of_N2": {"ωB97M-V": -23.5, "PBE0-D3(BJ)": -22.4, "r²SCAN-D4": -22.8, "ωB97M(2)": -23.7, "CCSD(T)": -23.5}, "in_ωB97M-V": {"at_high_pressure": {"log10_per_s": -23.5, "Arrhenius_energy_kJ_per_mol": 445, "log10_of_the_prefactor_per_s": 17.1}, "log10_of_the_share_of_10_Pa_of_this_reactant_that_this_step_alone_would_split_at_equilibrium": -14.6}}}, {"reaction": "Al(C2H5)2Br → Al(C2H5) + CH3CH2Br", "how": "an elimination", "products_less_the_molecule": {"enthalpy_at_298_K_kJ_per_mol": {"ωB97M-V": 314.8, "PBE0-D3(BJ)": 319.7, "r²SCAN-D4": 336.7, "ωB97M(2)": 314.5, "CCSD(T)": 313.5}, "agreement": "They agree on its sign, and span 23 kJ/mol, or 7% of ωB97M-V's.", "the_same_in_plane_waves": {"rev-vdW-DF2": 295.2, "r²SCAN+rVV10": 336.9, "optB88-vdW": 299.8, "RPBE": 284.2}, "PBE0-D3(BJ)_entropy_at_298_K_and_1_bar_J_per_mol_K": 162}, "saddle": "In 48 tries the learned potential found no saddle that joins these, which doesn't show that there is none. It has no rate."}], "these_channels_together": {"conditions": "10 Pa of the vapour in 100 Pa of N2. In ωB97M-V at 300 °C the fastest is Al(C2H5)2Br → AlH(C2H5)Br + C2H4, which has the rate of its saddle. It's for single molecules, with no oligomer counted.", "fastest_of_them_at_300_°C": "the same in every method", "log10_of_the_forward_rate_per_s": {"100 °C": {"ωB97M-V": -7.1, "PBE0-D3(BJ)": -6.1, "r²SCAN-D4": -4.5, "ωB97M(2)": -7.7, "CCSD(T)": -7.4}, "200 °C": {"ωB97M-V": -2.8, "PBE0-D3(BJ)": -2.0, "r²SCAN-D4": -0.8, "ωB97M(2)": -3.3, "CCSD(T)": -3.1}, "300 °C": {"ωB97M-V": 0.0, "PBE0-D3(BJ)": 0.6, "r²SCAN-D4": 1.6, "ωB97M(2)": -0.5, "CCSD(T)": -0.2}, "400 °C": {"ωB97M-V": 2.0, "PBE0-D3(BJ)": 2.5, "r²SCAN-D4": 3.4, "ωB97M(2)": 1.6, "CCSD(T)": 1.8}}, "spread_across_methods_in_powers_of_ten": {"100 °C": 3.2, "200 °C": 2.5, "300 °C": 2.1, "400 °C": 1.8}, "°C_at_which_the_forward_rate_reaches_0.01_per_s": {"ωB97M-V": 225, "PBE0-D3(BJ)": 200, "r²SCAN-D4": 165, "ωB97M(2)": 240, "CCSD(T)": 235}, "°C_at_which_Al(C2H5)2Br → AlH(C2H5)Br + C2H4_alone_would_split_1%_of_10_Pa_of_its_reactant_at_equilibrium": {"ωB97M-V": 135, "PBE0-D3(BJ)": 180, "r²SCAN-D4": 155, "ωB97M(2)": 135, "CCSD(T)": 120}}, "species": [{"species": "Al(C2H5)2Br", "spin_in_ωB97M-V": "singlet", "in_PBE0-D3(BJ)": {"ligands": [{"ligand": "Br", "count": 1, "distances_Å": {"Al–Br": [2.274]}, "summed_bond_order": 1.0, "intrinsic_charge_e": -0.33}, {"ligand": "C2H5", "count": 2, "distances_Å": {"Al–C": [1.953]}, "summed_bond_order": 0.82, "intrinsic_charge_e": -0.35}], "centre's_charge_e": {"intrinsic": 1.02, "Bader": 2.27}, "dipole_moment_D": 2.19, "highest_filled_level_eV": -7.32, "orbital_gap_eV": 6.55, "zero_point_energy_kJ_per_mol": 342.1, "entropy_at_298_K_J_per_mol_K": 413, "atoms_Å": "Al 0.000 0.000 0.000; Br 0.386 -0.625 2.151; C -0.462 1.870 -0.324; H 0.258 2.255 -1.058; H -1.421 1.873 -0.858; C -0.526 2.789 0.893; H -0.793 3.813 0.618; H -1.264 2.442 1.619; H 0.431 2.828 1.417; C 0.154 -1.370 -1.383; H 0.909 -1.019 -2.099; H -0.784 -1.360 -1.952; C 0.481 -2.787 -0.918; H 1.429 -2.823 -0.378; H 0.553 -3.486 -1.756; H -0.279 -3.171 -0.236"}}, {"species": "Al(C2H5)Br", "spin_in_ωB97M-V": "doublet", "in_PBE0-D3(BJ)": {"ligands": [{"ligand": "Br", "count": 1, "distances_Å": {"Al–Br": [2.286]}, "summed_bond_order": 1.05, "intrinsic_charge_e": -0.32}, {"ligand": "C2H5", "count": 1, "distances_Å": {"Al–C": [1.981]}, "summed_bond_order": 0.86, "intrinsic_charge_e": -0.31}], "centre's_charge_e": {"intrinsic": 0.63, "Bader": 1.47}, "atoms_Å": "Al 0.000 0.000 0.000; Br 0.521 -0.607 2.142; C -0.419 1.910 -0.318; H 0.325 2.269 -1.039; H -1.376 1.941 -0.850; C -0.447 2.783 0.932; H -0.669 3.825 0.684; H -1.204 2.448 1.643; H 0.509 2.766 1.458"}}, {"species": "C2H5", "spin_in_ωB97M-V": "doublet", "in_PBE0-D3(BJ)": {"bond_lengths_Å": {"C–H": [1.08, 1.09, 1.1], "C–C": [1.48]}, "atoms_Å": "C 0.000 0.000 0.000; H -0.534 0.409 0.847; H -0.582 -0.301 -0.861; C 1.445 -0.302 0.085; H 1.968 0.394 0.744; H 1.925 -0.270 -0.895; H 1.629 -1.309 0.488"}}, {"species": "Al(C2H5)2", "spin_in_ωB97M-V": "doublet", "in_PBE0-D3(BJ)": {"ligands": [{"ligand": "C2H5", "count": 2, "distances_Å": {"Al–C": [1.984]}, "summed_bond_order": 0.85, "intrinsic_charge_e": -0.35}], "centre's_charge_e": {"intrinsic": 0.71, "Bader": 1.47}, "atoms_Å": "Al 0.000 0.000 0.000; C -1.220 0.244 1.545; H -0.840 -0.403 2.347; H -2.203 -0.171 1.297; C -1.346 1.685 2.040; H -0.376 2.104 2.318; H -1.764 2.341 1.272; H -1.996 1.764 2.917; C 1.224 1.495 -0.439; H 1.787 1.693 0.484; H 0.583 2.378 -0.569; C 2.173 1.340 -1.622; H 2.839 0.484 -1.492; H 2.802 2.222 -1.766; H 1.628 1.175 -2.554"}}, {"species": "Br", "spin_in_ωB97M-V": "doublet"}, {"species": "Al(C2H5)(CH2)Br", "spin_in_ωB97M-V": "doublet", "in_PBE0-D3(BJ)": {"ligands": [{"ligand": "Br", "count": 1, "distances_Å": {"Al–Br": [2.268]}, "summed_bond_order": 1.0, "intrinsic_charge_e": -0.33}, {"ligand": "CH2", "count": 1, "distances_Å": {"Al–C": [1.916]}, "summed_bond_order": 0.95, "intrinsic_charge_e": -0.33}, {"ligand": "C2H5", "count": 1, "distances_Å": {"Al–C": [1.949]}, "summed_bond_order": 0.82, "intrinsic_charge_e": -0.35}], "centre's_charge_e": {"intrinsic": 1.0, "Bader": 2.29}, "atoms_Å": "Al 0.000 0.000 0.000; Br -0.945 1.485 1.429; C -0.885 -1.692 -0.166; H -1.791 -1.949 0.377; H -0.544 -2.499 -0.811; C 1.619 0.514 -0.956; H 1.426 0.360 -2.026; H 2.388 -0.228 -0.707; C 2.141 1.927 -0.706; H 1.404 2.683 -0.984; H 3.051 2.131 -1.275; H 2.370 2.089 0.349"}}, {"species": "CH3", "spin_in_ωB97M-V": "doublet", "in_PBE0-D3(BJ)": {"bond_lengths_Å": {"C–H": [1.08]}, "atoms_Å": "C 0.000 0.000 0.000; H 0.208 0.568 0.894; H -0.318 -1.029 0.076; H 0.110 0.460 -0.970"}}, {"species": "AlH(C2H5)Br", "spin_in_ωB97M-V": "singlet", "in_PBE0-D3(BJ)": {"ligands": [{"ligand": "Br", "count": 1, "distances_Å": {"Al–Br": [2.263]}, "summed_bond_order": 1.02, "intrinsic_charge_e": -0.32}, {"ligand": "C2H5", "count": 1, "distances_Å": {"Al–C": [1.947]}, "summed_bond_order": 0.83, "intrinsic_charge_e": -0.34}, {"ligand": "H", "count": 1, "distances_Å": {"Al–H": [1.579]}, "summed_bond_order": 0.89, "intrinsic_charge_e": -0.23}], "centre's_charge_e": {"intrinsic": 0.89, "Bader": 2.25}, "atoms_Å": "Al 0.000 0.000 0.000; Br -1.251 -1.676 -0.864; C 1.399 0.791 -1.098; H 1.243 1.877 -1.080; H 2.342 0.645 -0.554; C 1.525 0.288 -2.534; H 1.707 -0.788 -2.567; H 0.612 0.467 -3.104; H 2.345 0.777 -3.065; H -0.336 0.437 1.480"}}, {"species": "C2H4", "spin_in_ωB97M-V": "singlet", "in_PBE0-D3(BJ)": {"bond_lengths_Å": {"C–H": [1.08], "C–C": [1.32]}, "atoms_Å": "C 0.000 0.000 0.000; H 0.339 -0.491 0.905; H 0.673 0.726 -0.442; C -1.177 -0.274 -0.539; H -1.516 0.216 -1.444; H -1.849 -1.000 -0.097"}}, {"species": "Al(C2H5)", "spin_in_ωB97M-V": "singlet", "in_PBE0-D3(BJ)": {"ligands": [{"ligand": "C2H5", "count": 1, "distances_Å": {"Al–C": [1.998]}, "summed_bond_order": 0.84, "intrinsic_charge_e": -0.42}], "centre's_charge_e": {"intrinsic": 0.42, "Bader": 0.8}, "atoms_Å": "Al 0.000 0.000 0.000; C -0.193 -1.984 -0.135; H -1.087 -2.210 -0.733; H -0.406 -2.386 0.866; C 1.033 -2.681 -0.734; H 1.249 -2.323 -1.745; H 0.911 -3.765 -0.803; H 1.933 -2.502 -0.138"}}, {"species": "CH3CH2Br", "spin_in_ωB97M-V": "singlet", "in_PBE0-D3(BJ)": {"bond_lengths_Å": {"C–H": [1.09], "C–C": [1.5], "C–Br": [1.95]}, "atoms_Å": "C 0.000 0.000 0.000; H -0.215 0.713 -0.796; H 0.047 0.544 0.944; H -0.829 -0.712 0.055; C 1.281 -0.744 -0.265; H 1.530 -1.443 0.530; H 1.269 -1.271 -1.215; Br 2.802 0.471 -0.373"}}], "relaxed_again_in_plane_waves": {"method": "From the same search, relaxed in rev-vdW-DF2 with the spin held, and with vibrations by finite differences. Its entropy is harmonic, at 1 bar, with softer modes raised to 50 cm⁻¹.", "species": [{"species": "Al(C2H5)2Br", "in_rev-vdW-DF2": {"spin": "singlet", "entropy_at_298_K_J_per_mol_K": 424, "wavenumbers_cm⁻¹_(imaginary_as_negative)": "-4 18 81 89 114 192 233 250 288 331 527 587 603 625 888 913 929 944 994 1004 1184 1185 1210 1219 1371 1373 1390 1395 1447 1448 1457 1457 2899 2902 2928 2930 2935 2936 2992 2992 3006 3007"}}]}, "run_times": ["search over shapes, conformers and spins, with the learned potential OrbMol-v2, 10 runs (4 to 16 atoms): 13 to 107 s each on 4 vCPUs (AMD EPYC, Intel Xeon).", "rev-vdW-DF2 relaxations and vibrations in plane waves, in the DFT code (16 atoms): 1,652 s on 8 vCPUs (AMD EPYC).", "single points in four functionals in plane waves, in the DFT code, in which at least one calculation stopped for want of memory, 2 runs (16 atoms): 54 to 102 s each on 8 vCPUs (AMD EPYC).", "single points in four functionals in plane waves, in the DFT code, 2 runs (16 atoms): 63 to 132 s each on 16 vCPUs (AMD EPYC).", "PBE0-D3(BJ) relaxations and vibrations, in the DFT code (16 atoms): 111 s on 8 vCPUs (AMD EPYC).", "single points in four functionals, with PBE0's charges and bond orders, in the DFT code, 2 runs (16 atoms): 54 to 110 s each on 8 vCPUs (AMD EPYC).", "survey of the ways to fall apart, with the learned potential OrbMol-v2 (16 atoms): 59 s on 4 vCPUs (AMD EPYC).", "CCSD(T) in a triple-zeta basis, and MP2 in a quadruple-zeta one, in the DFT code, 4 runs (12 to 16 atoms): 86 to 256 s each on 16 vCPUs (AMD EPYC).", "PBE0-D3(BJ) relaxations and vibrations, in the DFT code, 10 runs (1 to 15 atoms): 6 to 305 s each on 4 vCPUs (AMD EPYC).", "single points in four functionals, with PBE0's charges and bond orders, in the DFT code, 10 runs (1 to 15 atoms): 5 to 107 s each on 4 vCPUs (AMD EPYC).", "CCSD(T) in a triple-zeta basis, and MP2 in a quadruple-zeta one, in the DFT code, 4 runs (8 to 10 atoms): 8 to 165 s each on 8 vCPUs (AMD EPYC).", "single points in four functionals in plane waves, in the DFT code, 11 runs (1 to 16 atoms): 59 to 257 s each on 8 vCPUs (AMD EPYC).", "CCSD(T) in a triple-zeta basis, and MP2 in a quadruple-zeta one, in the DFT code, 4 runs (1 to 7 atoms): 4 to 9 s each on 4 vCPUs (AMD EPYC).", "search for a saddle point, with the learned potential OrbMol-v2, 5 runs (16 atoms): 193 to 445 s each on 4 vCPUs (AMD EPYC).", "PBE0-D3(BJ) saddle search and vibrations, in the DFT code (16 atoms): 104 s on 8 vCPUs (AMD EPYC)."]}